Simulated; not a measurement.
{"material": "amorphous SiO₂/largely crystalline HfO₂ with an oxide layer of 75% Ta and 25% Pm", "family": "dipole layers between amorphous silica and largely crystalline hafnia", "design": {"dopant": "Pm", "codopant": "Ta", "share": 75}, "added_cations_1e14_per_cm2": {"Pm": 1.81, "Ta": 5.44}, "method": "Learned potentials made this structure. NEP89 quenched the two films, and PET-MAD relaxed them, and then, with every mass set to 25 u, melted the middle of the stack at 5000 K, held it at 3200 K for 4.5 ps, cooled it to 1400 K in 9 ps and then to 100 K, and relaxed it. r²SCAN in our DFT code at 500 eV (PAW, Γ point, dipole correction) then relaxed it for up to 12 steps, towards 0.12 eV/Å. Atoms tagged 0 stayed where the potentials put them, and those tagged 2 moved as one body. The undoped stacks' and crystalline oxides' values were calculated beforehand in our DFT code, with the same PAW files. A threshold shift is the vacuum step of a blank, which is the same stack with a layer of HfO₂, less this stack's. The learned potential is poor for open 4f shells, so it melted La in place of Pm, and only the DFT relaxation tells the two apart. There Pm is trivalent, with its 4f electrons held in the core, so their levels are left out of the gap.", "check_against_measurements": "This method missed its check: for six elements, differences between mean shifts were 0.32 V off, where 0.25 was allowed and predicting no change gives 0.44. That supports a large change's direction, and not its size. The other quantities are unchecked. No measured shift was compared for Pm.", "limits": "There is no silicon channel, gate metal or fixed charge, and the layer was put at the interface by hand. The potentials have no explicit long-range electrostatics. PET-MAD's energies favour large dipoles more than r²SCAN's do, so it probably exaggerates differences between layers. The slab's free faces can set its gap. The melt's height is fixed by an assumed volume for each oxide, which the added thickness mostly repeats.", "note": "This is one small glass. Its step scatters from glass to glass by 0.6 to 1.2 V, depending on the layer, so only the mean of many is a prediction. A state's shares are as our DFT code divides it among the atoms, and another division would give other shares.", "caution": "Some of these results are doubtful; see the notes after them.", "zero_of_the_shifts": "The blank only adds HfO₂ to HfO₂, which should shift nothing, yet its vacuum step lies 0.26 ± 0.05 V from that of the stack with no layer, for an unknown cause. So the zero of these shifts is unsure by about that much, and those from the blank were mostly more negative than the measured ones. This layer's mean shift is negative from the blank and positive from the stack with no layer, so the calculation doesn't show which way it moves a threshold.", "threshold_shift_of_all_cells_V": {"mean": -0.23, "standard_error": 0.068, "cells": 128, "mean_from_the_stack_with_no_layer": 0.035}, "r2SCAN": {"vacuum_step_hafnia_less_silica_eV": -1.041, "slab_gap_eV": 4.004, "highest_filled_state_shares": {"O": 0.96, "Si": 0.0, "Hf": 0.03, "Ta": 0.01, "Pm": 0.0}, "lowest_empty_state_shares": {"O": 0.36, "Si": 0.0, "Hf": 0.07, "Ta": 0.57, "Pm": 0.0}, "threshold_shift_V": 0.065, "largest_force_left_eV_per_angstrom": 0.102, "dopants": {"Pm": {"effective_coordination_number": 5.53, "oxygen_bond_angstrom": 2.419, "share_of_its_oxygens_on_Si": 0.0, "share_of_its_oxygens_on_Hf": 0.64}, "Ta": {"effective_coordination_number": 5.11, "oxygen_bond_angstrom": 1.942, "share_of_its_oxygens_on_Si": 0.07, "share_of_its_oxygens_on_Hf": 0.63}}, "Si_O_Si_bridges": 47, "oxygens_on_one_Si": 2, "O_O_bonds": 0}, "structure_from_the_learned_potentials": {"cell_angstrom": [10.5, 10.5, 30.0], "elements": "O O O O O O Si O Si Si Si O O O O O Si Si Si O O O O O O Si Si Si O O O Si O O O O Si O O O O Si O O O O Si Si O O Si Si O O Si O O O O O Si Si Si Si O O O Si O O O Si O O Hf O O Hf O Hf O O O Hf O Hf O O O O Hf O Hf Hf Hf Hf O O O O O O Hf O O O Hf O Hf O O O O Hf O O Hf Hf O O O Hf O O Hf O Hf O O O Hf Hf O O O Hf Hf O O O O Hf O O O Ta Ta O O O O Pm O Ta Ta Ta O O O O O O Pm O O O O O Ta O", "tags": "10111001101101000101001001100010000101111001000010001111001111100101010121112212222122111221211121121122211112112222121221122112211122122111222111111111111111111111111111", "positions_angstrom": [[7.718, 2.635, 9.877], [5.072, 6.774, 6.607], [5.844, 5.809, 9.831], [7.921, 4.444, 11.774], [1.068, 8.168, 12.097], [7.881, 7.636, 6.27], [1.552, 8.604, 6.612], [5.912, 8.145, 11.222], [4.306, 5.318, 9.865], [4.148, 9.952, 6.445], [8.318, 0.189, 11.797], [3.674, 6.284, 11.017], [2.979, 3.093, 6.514], [3.584, 2.026, 12.476], [3.766, 5.393, 8.337], [9.77, 1.144, 8.702], [4.413, 2.364, 6.746], [5.833, 9.019, 12.634], [8.202, 1.289, 9.106], [4.135, 3.802, 10.442], [1.189, 4.68, 8.096], [5.832, 3.13, 6.438], [1.913, 0.085, 12.26], [2.469, 7.542, 7.477], [9.342, 5.638, 5.549], [0.827, 6.624, 11.723], [3.447, 0.49, 11.979], [9.357, 4.074, 5.996], [6.7, 7.83, 8.462], [0.802, 9.751, 7.476], [1.06, 6.512, 10.099], [0.252, 5.694, 8.957], [4.373, 0.968, 5.898], [9.897, 6.681, 7.957], [2.63, 5.498, 6.014], [8.055, 6.87, 10.509], [3.447, 0.871, 8.899], [10.173, 6.661, 15.553], [0.676, 9.84, 10.048], [5.997, 2.748, 11.973], [9.847, 6.153, 12.137], [7.42, 2.819, 6.718], [1.883, 1.278, 8.716], [4.216, 4.515, 12.94], [0.444, 3.66, 5.908], [4.423, 2.023, 8.334], [1.805, 4.212, 6.639], [0.62, 0.262, 8.715], [7.182, 9.934, 12.642], [3.784, 10.035, 8.038], [9.432, 7.019, 6.416], [6.34, 7.835, 6.884], [8.374, 1.764, 12.189], [9.658, 4.86, 9.835], [6.579, 7.249, 9.998], [1.79, 5.658, 12.591], [8.34, 2.939, 5.31], [7.462, 1.465, 7.651], [5.832, 8.369, 14.15], [3.792, 0.507, 10.408], [4.475, 3.258, 11.948], [8.828, 5.556, 11.044], [3.391, 5.875, 12.578], [3.541, 6.37, 7.062], [8.438, 3.956, 7.394], [7.946, 0.078, 10.184], [2.795, 9.296, 5.74], [7.51, 2.923, 11.457], [5.598, 9.187, 6.32], [9.759, 10.082, 12.216], [0.24, 7.899, 5.873], [0.728, 9.673, 11.653], [7.816, 3.08, 22.672], [9.839, 5.061, 17.443], [2.274, 6.627, 20.604], [5.865, 3.952, 18.041], [7.815, 10.081, 22.673], [3.977, 1.327, 23.17], [2.58, 1.226, 17.229], [1.312, 6.576, 24.265], [7.859, 1.329, 24.63], [10.344, 6.578, 22.871], [10.343, 3.077, 22.873], [7.59, 3.026, 20.586], [2.606, 4.826, 24.641], [1.312, 3.076, 24.265], [3.509, 3.504, 18.905], [6.166, 9.915, 18.765], [8.957, 1.433, 21.052], [7.859, 4.828, 24.628], [6.566, 3.075, 24.259], [1.225, 8.386, 20.783], [9.229, 4.827, 23.157], [2.422, 2.932, 20.595], [2.215, 9.78, 16.97], [9.313, 3.186, 16.644], [0.166, 1.326, 24.685], [6.371, 4.664, 20.637], [8.848, 3.076, 18.906], [5.42, 1.325, 24.69], [5.581, 7.998, 16.958], [6.419, 8.349, 20.736], [1.312, 10.075, 24.265], [0.165, 4.827, 24.687], [2.566, 6.58, 22.683], [3.376, 9.405, 18.684], [10.337, 4.696, 19.388], [1.32, 4.763, 20.788], [7.336, 10.199, 20.482], [10.342, 10.076, 22.874], [3.849, 9.472, 15.773], [3.657, 1.286, 20.994], [5.09, 10.076, 22.878], [6.566, 6.575, 24.258], [2.607, 1.329, 24.642], [5.419, 8.325, 24.69], [5.038, 8.268, 19.158], [9.229, 1.326, 23.158], [8.977, 1.787, 15.063], [2.564, 3.081, 22.682], [7.817, 6.58, 22.672], [7.606, 6.68, 20.515], [1.168, 1.324, 20.877], [2.607, 8.328, 24.639], [3.978, 8.326, 23.168], [3.761, 8.342, 20.987], [10.224, 8.464, 19.392], [5.419, 4.826, 24.69], [7.858, 8.328, 24.627], [0.731, 6.555, 19.1], [2.483, 10.103, 20.512], [10.213, 1.265, 19.453], [0.165, 8.325, 24.687], [5.09, 3.076, 22.878], [9.706, 1.208, 17.397], [6.566, 10.075, 24.26], [9.23, 8.326, 23.157], [3.81, 4.792, 21.067], [3.664, 6.464, 19.108], [8.97, 4.93, 20.89], [5.091, 6.575, 22.876], [3.977, 4.826, 23.169], [2.564, 10.082, 22.683], [0.95, 2.958, 18.931], [4.514, 9.975, 12.633], [5.755, 3.874, 16.193], [4.849, 4.934, 19.427], [0.823, 10.201, 15.466], [1.94, 5.014, 17.384], [7.702, 4.327, 16.002], [3.824, 3.556, 16.052], [7.944, 6.748, 16.571], [3.754, 6.986, 13.659], [4.426, 7.523, 15.398], [9.584, 0.218, 15.809], [2.34, 3.141, 17.114], [6.087, 2.102, 15.815], [8.235, 9.43, 16.01], [6.454, 1.494, 20.429], [9.004, 8.172, 21.069], [5.414, 5.8, 15.645], [0.564, 8.392, 17.436], [5.977, 10.366, 16.446], [8.928, 10.087, 19.277], [0.989, 10.224, 18.998], [2.624, 7.287, 16.173], [8.652, 7.117, 18.798], [6.113, 6.458, 19.023], [0.931, 6.56, 16.864], [0.736, 3.083, 16.1]]}, "structure_after_r2SCAN": {"cell_angstrom": [10.5, 10.5, 30.0], "elements": "O O O O O O Si O Si Si Si O O O O O Si Si Si O O O O O O Si Si Si O O O Si O O O O Si O O O O Si O O O O Si Si O O Si Si O O Si O O O O O Si Si Si Si O O O Si O O O Si O O Hf O O Hf O Hf O O O Hf O Hf O O O O Hf O Hf Hf Hf Hf O O O O O O Hf O O O Hf O Hf O O O O Hf O O Hf Hf O O O Hf O O Hf O Hf O O O Hf Hf O O O Hf Hf O O O O Hf O O O Ta Ta O O O O Pm O Ta Ta Ta O O O O O O Pm O O O O O Ta O", "tags": "10111001101101000101001001100010000101111001000010001111001111100101010121112212222122111221211121121122211112112222121221122112211122122111222111111111111111111111111111", "positions_angstrom": [[7.67, 2.636, 9.845], [5.072, 6.774, 6.607], [5.905, 5.782, 9.812], [7.925, 4.463, 11.757], [1.059, 8.184, 12.092], [7.881, 7.636, 6.27], [1.552, 8.604, 6.612], [5.966, 8.185, 11.138], [4.368, 5.284, 9.829], [4.148, 9.952, 6.445], [8.376, 0.242, 11.768], [3.692, 6.27, 10.918], [2.979, 3.093, 6.514], [3.63, 2.018, 12.467], [3.766, 5.393, 8.337], [9.77, 1.144, 8.702], [4.413, 2.364, 6.746], [5.905, 9.058, 12.533], [8.202, 1.289, 9.106], [4.214, 3.767, 10.404], [1.189, 4.68, 8.096], [5.832, 3.13, 6.438], [1.945, 0.097, 12.225], [2.469, 7.542, 7.477], [9.342, 5.638, 5.549], [0.854, 6.635, 11.727], [3.484, 0.486, 11.967], [9.357, 4.074, 5.996], [6.7, 7.83, 8.462], [0.802, 9.751, 7.476], [1.054, 6.516, 10.099], [0.252, 5.694, 8.957], [4.373, 0.968, 5.898], [9.897, 6.681, 7.957], [2.63, 5.498, 6.014], [8.103, 6.874, 10.499], [3.447, 0.871, 8.899], [10.356, 6.75, 15.246], [0.652, 9.846, 10.052], [6.042, 2.737, 12.006], [9.888, 6.116, 12.142], [7.42, 2.819, 6.718], [1.883, 1.278, 8.716], [4.253, 4.529, 12.868], [0.444, 3.66, 5.908], [4.423, 2.023, 8.334], [1.805, 4.212, 6.639], [0.62, 0.262, 8.715], [7.179, 10.069, 12.574], [3.784, 10.035, 8.038], [9.432, 7.019, 6.416], [6.34, 7.835, 6.884], [8.472, 1.82, 12.1], [9.671, 4.841, 9.829], [6.625, 7.232, 9.978], [1.868, 5.724, 12.592], [8.34, 2.939, 5.31], [7.462, 1.465, 7.651], [6.079, 8.348, 13.988], [3.823, 0.514, 10.396], [4.517, 3.246, 11.925], [8.861, 5.554, 11.04], [3.472, 5.906, 12.492], [3.541, 6.37, 7.062], [8.438, 3.956, 7.394], [7.997, 0.066, 10.168], [2.795, 9.296, 5.74], [7.528, 2.944, 11.429], [5.598, 9.187, 6.32], [9.793, 10.117, 12.266], [0.24, 7.899, 5.873], [0.748, 9.689, 11.654], [8.191, 3.079, 22.274], [10.149, 5.071, 17.06], [2.633, 6.64, 20.21], [6.25, 3.893, 17.722], [8.191, 10.08, 22.275], [4.352, 1.325, 22.771], [2.843, 1.252, 16.897], [1.687, 6.574, 23.866], [8.235, 1.327, 24.231], [10.719, 6.576, 22.472], [10.718, 3.076, 22.474], [7.952, 3.038, 20.191], [2.982, 4.825, 24.242], [1.688, 3.074, 23.867], [3.857, 3.522, 18.507], [6.494, 9.956, 18.39], [9.324, 1.457, 20.652], [8.234, 4.826, 24.23], [6.942, 3.074, 23.861], [1.585, 8.389, 20.389], [9.605, 4.825, 22.759], [2.792, 2.928, 20.194], [2.512, 9.806, 16.642], [9.65, 3.184, 16.237], [0.541, 1.324, 24.287], [6.734, 4.675, 20.282], [9.215, 3.08, 18.508], [5.795, 1.324, 24.292], [5.949, 7.993, 16.684], [6.792, 8.356, 20.341], [1.688, 10.074, 23.867], [0.54, 4.826, 24.288], [2.941, 6.578, 22.285], [3.712, 9.398, 18.335], [10.704, 4.688, 18.996], [1.687, 4.768, 20.385], [7.68, 10.222, 20.096], [10.717, 10.074, 22.476], [4.189, 9.466, 15.543], [4.018, 1.287, 20.591], [5.466, 10.074, 22.479], [6.941, 6.573, 23.86], [2.982, 1.328, 24.244], [5.794, 8.323, 24.292], [5.398, 8.277, 18.795], [9.605, 1.325, 22.759], [9.341, 1.829, 14.661], [2.94, 3.079, 22.284], [8.192, 6.578, 22.274], [7.971, 6.679, 20.124], [1.521, 1.335, 20.472], [2.982, 8.327, 24.241], [4.354, 8.324, 22.77], [4.124, 8.327, 20.608], [10.563, 8.483, 19.014], [5.794, 4.824, 24.292], [8.234, 8.326, 24.229], [1.064, 6.563, 18.712], [2.834, 10.109, 20.126], [10.563, 1.278, 19.044], [0.54, 8.323, 24.289], [5.466, 3.074, 22.479], [10.016, 1.204, 16.984], [6.942, 10.073, 23.861], [9.605, 8.324, 22.759], [4.175, 4.789, 20.678], [4.026, 6.458, 18.718], [9.344, 4.93, 20.493], [5.466, 6.574, 22.478], [4.352, 4.824, 22.771], [2.94, 10.08, 22.285], [1.31, 2.963, 18.535], [4.548, 9.95, 12.589], [6.113, 3.81, 15.88], [5.217, 4.934, 19.056], [1.143, 10.207, 15.117], [2.231, 5.028, 17.0], [8.015, 4.366, 15.624], [4.185, 3.497, 15.676], [8.213, 6.692, 16.255], [3.987, 7.055, 13.449], [4.703, 7.494, 15.205], [9.891, 0.225, 15.383], [2.668, 3.168, 16.736], [6.507, 2.037, 15.576], [8.487, 9.498, 15.653], [6.81, 1.515, 20.069], [9.376, 8.15, 20.678], [5.695, 5.784, 15.424], [0.875, 8.414, 17.076], [6.323, 10.292, 16.122], [9.271, 10.102, 18.903], [1.328, 10.228, 18.615], [2.894, 7.286, 15.884], [8.985, 7.14, 18.386], [6.482, 6.442, 18.648], [1.163, 6.575, 16.517], [1.066, 3.11, 15.71]]}, "notes_on_the_results": {"known_limit": "Where our DFT code holds a lanthanide's 4f shell in the core, it uses pslibrary's PAW files with an added f projector. That projector was set by agreement with VASP, so a repeat in VASP isn't wholly independent. "}, "run_times": ["melt and quench of 2 cells with the learned potential PET-MAD, 64 runs (170 atoms): 2,063 to 6,745 s each on 4 vCPUs (AMD EPYC, Intel Xeon).", "r²SCAN relaxation in our DFT code, 128 runs (170 atoms): 132 to 729 s each on 16 vCPUs (AMD EPYC, Intel Xeon).", "HSE06 single point in our DFT code, 4 runs (170 atoms): 686 to 1,830 s each on 16 vCPUs (AMD EPYC, Intel Xeon)."]}